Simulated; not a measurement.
{"series": "Core levels of the products of the adsorption of HBr on β-Si₃N₄(0001)", "what_changes": "how the surface is ended", "about": "These values are gathered from the members' own records, and the series may have further members that aren't given here. A pair of members is compared in the methods that have both. The methods disagree on it if two put it in opposite orders, each by more than any stated margin, and it's otherwise too close to tell if one is within that margin. Signs are counted likewise. A percentage is null where the mean size is within the margin. Agreement between methods doesn't show that they're right.", "quantities": [{"quantity": "Br 3d5/2 binding energy from the clean face's vacuum level, in eV", "methods_and_checks": ["Plane-wave PAW DFT in VASP 6.6.1, as the difference of total energies with and without a core hole, corrected on a surface for the hole's periodic images. Each functional takes the same structure, which r²SCAN+rVV10 in our DFT code relaxed, mostly from a learned potential's proposal. Each element's binding energies are tied to one measured line, so the functionals' agreement on their size shows little, and it's their changes between members that test them. The runs have a frozen core, and on our test molecules r²SCAN's 2p shifts of Al, Si, P and S were on average 6 to 7% larger than all-electron PySCF's, by up to 0.6 eV, and some metals' were off by as large a share or more. A small shift whose initial- and final-state parts nearly cancel can be off by a larger one. A member with unlike atoms of an element gives the sort that its note names. Unless the quantity names an element, that atom can be of another element from one member to the next, as the one that binds comes first. Outside metals each face has its own zero, its vacuum level, so a change of binding energy between faces includes that of their potentials, and spectra wouldn't show it as it stands. Members can differ in their site and coverage, and their own records have the known errors."], "members": [{"member": "bare β-Si₃N₄(0001)", "note": "3d5/2 of Br, bonded to Si of the surface; its sort is unchecked against measurements", "r²SCAN": 75.01, "HSE06": 74.99, "PBEsol": 75.05}, {"member": "β-Si₃N₄(0001) with 6.0 Si–H and 6.0 NH per nm²", "note": "3d5/2 of Br (which has no bond to the surface); its sort is unchecked against measurements", "r²SCAN": 71.46, "HSE06": 71.41, "PBEsol": 71.64}, {"member": "β-Si₃N₄(0001) with 6.0 NH₂ and 6.0 NH per nm²", "note": "3d5/2 of Br (which has no bond to the surface); its sort is unchecked against measurements", "r²SCAN": 71.19, "HSE06": 71.14, "PBEsol": 71.32}], "agreement": {"margin": 0.1, "all methods": {"on_each_member's_sign": {"agree": 3, "disagree": 0}, "on_each_pair's_order": {"agree": 3, "disagree": 0}}, "HSE06 against r²SCAN": {"on_each_member's_sign": {"agree": 3, "disagree": 0}, "on_each_pair's_order": {"agree": 3, "disagree": 0}, "mean_difference": -0.04, "mean_absolute_difference_as_percent_of_the_mean_size": 0.1, "mean_absolute_difference_in_changes_between_members_as_percent_of_their_mean_size": 0.8}, "PBEsol against r²SCAN": {"on_each_member's_sign": {"agree": 3, "disagree": 0}, "on_each_pair's_order": {"agree": 3, "disagree": 0}, "mean_difference": 0.117, "mean_absolute_difference_as_percent_of_the_mean_size": 0.2, "mean_absolute_difference_in_changes_between_members_as_percent_of_their_mean_size": 3.7}}}, {"quantity": "shift from free HBr's Br bonded to H, in eV", "methods_and_checks": ["Plane-wave PAW DFT in VASP 6.6.1, as the difference of total energies with and without a core hole, corrected on a surface for the hole's periodic images. Each functional takes the same structure, which r²SCAN+rVV10 in our DFT code relaxed, mostly from a learned potential's proposal. Each element's binding energies are tied to one measured line, so the functionals' agreement on their size shows little, and it's their changes between members that test them. The runs have a frozen core, and on our test molecules r²SCAN's 2p shifts of Al, Si, P and S were on average 6 to 7% larger than all-electron PySCF's, by up to 0.6 eV, and some metals' were off by as large a share or more. A small shift whose initial- and final-state parts nearly cancel can be off by a larger one. A member with unlike atoms of an element gives the sort that its note names. Unless the quantity names an element, that atom can be of another element from one member to the next, as the one that binds comes first. Outside metals each face has its own zero, its vacuum level, so a change of binding energy between faces includes that of their potentials, and spectra wouldn't show it as it stands. Members can differ in their site and coverage, and their own records have the known errors."], "members": [{"member": "bare β-Si₃N₄(0001)", "note": "3d5/2 of Br, bonded to Si of the surface; counted from free HBr's Br bonded to H; its sort is unchecked against measurements", "r²SCAN": -2.35, "HSE06": -2.37, "PBEsol": -2.31}, {"member": "β-Si₃N₄(0001) with 6.0 Si–H and 6.0 NH per nm²", "note": "3d5/2 of Br (which has no bond to the surface); counted from free HBr's Br bonded to H; its sort is unchecked against measurements", "r²SCAN": -5.9, "HSE06": -5.95, "PBEsol": -5.72}, {"member": "β-Si₃N₄(0001) with 6.0 NH₂ and 6.0 NH per nm²", "note": "3d5/2 of Br (which has no bond to the surface); counted from free HBr's Br bonded to H; its sort is unchecked against measurements", "r²SCAN": -6.17, "HSE06": -6.22, "PBEsol": -6.04}], "agreement": {"margin": 0.1, "all methods": {"on_each_member's_sign": {"agree": 3, "disagree": 0}, "on_each_pair's_order": {"agree": 3, "disagree": 0}}, "HSE06 against r²SCAN": {"on_each_member's_sign": {"agree": 3, "disagree": 0}, "on_each_pair's_order": {"agree": 3, "disagree": 0}, "mean_difference": -0.04, "mean_absolute_difference_as_percent_of_the_mean_size": 0.8, "mean_absolute_difference_in_changes_between_members_as_percent_of_their_mean_size": 0.8}, "PBEsol against r²SCAN": {"on_each_member's_sign": {"agree": 3, "disagree": 0}, "on_each_pair's_order": {"agree": 3, "disagree": 0}, "mean_difference": 0.117, "mean_absolute_difference_as_percent_of_the_mean_size": 2.4, "mean_absolute_difference_in_changes_between_members_as_percent_of_their_mean_size": 3.7}}}, {"quantity": "shift from the substrate's own line, of a surface atom that the species has changed, in eV", "methods_and_checks": ["Plane-wave PAW DFT in VASP 6.6.1, as the difference of total energies with and without a core hole, corrected on a surface for the hole's periodic images. Each functional takes the same structure, which r²SCAN+rVV10 in our DFT code relaxed, mostly from a learned potential's proposal. Each element's binding energies are tied to one measured line, so the functionals' agreement on their size shows little, and it's their changes between members that test them. The runs have a frozen core, and on our test molecules r²SCAN's 2p shifts of Al, Si, P and S were on average 6 to 7% larger than all-electron PySCF's, by up to 0.6 eV, and some metals' were off by as large a share or more. A small shift whose initial- and final-state parts nearly cancel can be off by a larger one. A member with unlike atoms of an element gives the sort that its note names. Unless the quantity names an element, that atom can be of another element from one member to the next, as the one that binds comes first. Outside metals each face has its own zero, its vacuum level, so a change of binding energy between faces includes that of their potentials, and spectra wouldn't show it as it stands. Members can differ in their site and coverage, and their own records have the known errors."], "members": [{"member": "bare β-Si₃N₄(0001)", "note": "2p3/2 of surface Si bonded to 3 N, and to Br of the species; its sort is unchecked against measurements", "r²SCAN": 0.79, "HSE06": 0.81, "PBEsol": 0.75}, {"member": "β-Si₃N₄(0001) with 6.0 Si–H and 6.0 NH per nm²", "note": "1s of surface N bonded to 2 H and 2 Si; its sort is unchecked against measurements", "r²SCAN": 2.61, "HSE06": 2.66, "PBEsol": 2.43}, {"member": "β-Si₃N₄(0001) with 6.0 NH₂ and 6.0 NH per nm²", "note": "1s of surface N bonded to 3 H and Si; its sort is unchecked against measurements", "r²SCAN": 3.54, "HSE06": 3.57, "PBEsol": 3.31}], "agreement": {"margin": 0.1, "all methods": {"on_each_member's_sign": {"agree": 3, "disagree": 0}, "on_each_pair's_order": {"agree": 3, "disagree": 0}}, "HSE06 against r²SCAN": {"on_each_member's_sign": {"agree": 3, "disagree": 0}, "on_each_pair's_order": {"agree": 3, "disagree": 0}, "mean_difference": 0.0333, "mean_absolute_difference_as_percent_of_the_mean_size": 1.4, "mean_absolute_difference_in_changes_between_members_as_percent_of_their_mean_size": 1.1}, "PBEsol against r²SCAN": {"on_each_member's_sign": {"agree": 3, "disagree": 0}, "on_each_pair's_order": {"agree": 3, "disagree": 0}, "mean_difference": -0.15, "mean_absolute_difference_as_percent_of_the_mean_size": 6.5, "mean_absolute_difference_in_changes_between_members_as_percent_of_their_mean_size": 6.9}}}]}